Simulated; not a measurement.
{"formula": "La4Fe3IrSi4", "space_group": "P-4m2", "property": "Bader charges", "method": {"name": "r²SCAN, with Bader's analysis of the density", "program": "our DFT code", "known_error": "In our tests on over 100 crystals, our DFT code's and VASP's mean charges of an element differed by 0.01 e in the median, and by about 0.3 e at most, in perchlorates, where our DFT code's match a calculation with all the electrons."}, "notes": ["Sites are numbered by element in the order of the structure's list, and are given only where an element's atoms differ by 0.05 e or more.", "A Bader charge is not an oxidation state: in a salt it's usually smaller, and in an alloy it also counts how the atoms share the space.", "Our own script averages the atoms' charges, and gives any maximum of the density on a bond between two like atoms of a non-metal or metalloid to those atoms.", "Electrons between the atoms, as in an electride, count as an atom's unless the density has a maximum there.", "The values leave out spin–orbit coupling.", "The remaining notes are on the crystal's structure and ground state.", "r²SCAN puts the magnetic metals Cr, Fe and Co too low in energy beside many of their compounds, so one that has been made can seem unstable, most of all where that element is among its competing phases.", "r²SCAN can give a metal moments that are too large, or that the real one lacks, and can choose the wrong order."], "caution": "The crystal's structure or ground state is in some doubt; see the notes after the results.", "values": {"mean_charges_e": {"La": 1.22, "Fe": -0.15, "Ir": -1.96, "Si": -0.62}, "charges_of_unlike_sites_e": {"Fe1": -0.12, "Fe2": -0.12, "Fe3": -0.22, "Si1": -0.15, "Si2": -1.08}, "mean_basin_volumes_Å3": {"La": 25.6, "Fe": 13.5, "Ir": 22.1, "Si": 21.0}}, "structure": {"cell": {"a": 4.135, "c": 14.541}, "sites": [["La", "2g", 0, 0.5, 0.1571], ["La", "2g", 0, 0.5, 0.6578], ["Fe", "1a", 0, 0, 0], ["Fe", "1b", 0.5, 0.5, 0], ["Fe", "1c", 0.5, 0.5, 0.5], ["Ir", "1d", 0, 0, 0.5], ["Si", "2g", 0, 0.5, 0.417], ["Si", "2g", 0, 0.5, 0.9146]], "relaxed_in": "r²SCAN", "starting_structure": "a calculated one, made by putting other elements into a structure from the Materials Project or the Crystallography Open Database and relaxing it with the learned potential PET-OMat"}, "ground_state": {"method": "r²SCAN", "program": "our DFT code", "energy_above_hull_meV_per_atom": 76, "magnetic_order": "antiferromagnetic"}, "notes_on_the_results": {"notes": ["The remaining notes are on the crystal's structure and ground state.", "In its magnetic order, a distortion strains the crystal by up to 0.5%, which is averaged out in the structure that is given."]}, "run_times": {"this_property": ["Our DFT code, r²SCAN single point with Bader charges (24 atoms, 196 k-points, spin-polarised): 12 min on 32 vCPUs (AMD EPYC)."]}}